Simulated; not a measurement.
{"formula": "Rb3NaTiO4", "space_group": "P2_1/c", "property": "spin–orbit splittings at the band edges", "method": {"name": "r²SCAN with spin–orbit coupling", "program": "dft", "known_error": "In our tests on 11 semiconductors with no atom heavier than tellurium, r²SCAN's split-off energies were typically 5% under the measured ones (in Carrier and Wei, arXiv:cond-mat/0403409), while its gaps are usually too narrow, and its spin splittings have had only one test against measurement (Sakano et al., arXiv:1205.3005)."}, "notes": ["The bands, and so the gap, were made self-consistent with spin–orbit coupling, with no atom moved.", "The crystal has an inversion, which with time reversal keeps every level twofold, so no band's spins are split.", "Coordinates of k are in the reciprocal axes of the conventional cell.", "The remaining notes are on the crystal's structure and ground state.", "In a wide-gap oxide of Ti, V, Nb, Ta, Mo or W, the gap in r²SCAN is typically 0 to 15% below the measured edge of absorption, by our tests."], "structure": {"cell": {"a": 10.734, "b": 6.391, "c": 10.872, "beta": 112.67}, "sites": [["Rb", "4e", 0.0359, 0.1552, 0.168], ["Rb", "4e", 0.3187, 0.6227, 0.8921], ["Rb", "4e", 0.4587, 0.1188, 0.8121], ["Na", "4e", 0.1273, 0.6114, 0.1079], ["Ti", "4e", 0.241, 0.137, 0.9846], ["O", "4e", 0.1117, 0.1596, 0.4601], ["O", "4e", 0.2088, 0.0232, 0.8212], ["O", "4e", 0.2326, 0.5732, 0.5968], ["O", "4e", 0.4098, 0.249, 0.546]], "relaxed_in": "r²SCAN", "starting_structure": "a calculated one from the Materials Project"}, "values": {"r²SCAN_gap_without_the_coupling_eV": 4.0, "r²SCAN_gap_with_the_coupling_eV": 4.0, "valence_top_at": "zone-boundary point k = (0.5, 0, 0)", "conduction_bottom_at": "Γ", "valence_spin_splitting_meV": 0, "valence_spin_splitting_coefficient_α_eV_Å": 0, "conduction_spin_splitting_meV": 0, "conduction_spin_splitting_coefficient_α_eV_Å": 0}, "ground_state": {"method": "r²SCAN", "program": "dft", "energy_above_hull_meV_per_atom": 0, "magnetic_order": "none"}, "notes_on_the_results": {"notes": ["Without the coupling, neither edge is a threefold level that lies clear of the other bands, so no split-off energy is given."]}, "run_times": {"this_property": ["r²SCAN+SOC single point with band energies (36 atoms, 18 k-points, with a search for the band edges over many further k-points): 38 s on 16 vCPUs (AMD EPYC)."]}}